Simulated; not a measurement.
{"series": "SiOC(CH3)(CHC(CH3)(O))*, on the clean faces of conductors", "what_changes": "the face", "about": "These values are gathered from the members' own records, and the series may have further members that aren't given here. A pair of members is compared in the methods that have both. The methods disagree on it if two put it in opposite orders, each by more than any stated margin, and it's otherwise too close to tell if one is within that margin. Signs are counted likewise. A percentage is null where the mean size is within the margin. Agreement between methods doesn't show that they're right.", "quantities": [{"quantity": "the energy of 5 CH4(g) + 2 H2O(g) + SiH4(g) → SiOC(CH3)(CHC(CH3)(O))* + 10.5 H2(g), in eV", "methods_and_checks": ["Plane-wave PAW DFT. rev-vdW-DF2 made the structures and vibrations, from starts that learned potentials proposed, and r²SCAN+rVV10, optB88-vdW and RPBE are single points on those structures. optB88-vdW is close kin to rev-vdW-DF2, so their agreement shows little, and RPBE has no dispersion, so it binds large fragments too weakly. A star marks what is adsorbed. Each fragment is alone in its cell on a clean face, where a film that grows is crowded and rough. Energies are electronic, with no zero-point energy unless they say so. Against 9 binding energies of H, O and small molecules on Ru, Rh and Ir, derived from measurements, the mean absolute error was 0.33 eV (29% of the mean size) in rev-vdW-DF2, 0.49 (43%) in r²SCAN+rVV10, 0.33 (29%) in optB88-vdW and 0.29 (25%) in RPBE. In rev-vdW-DF2, all of them were too strong. RPBE's error is mostly that of NH₃ and two alkanes, which it binds too weakly or not at all. In rev-vdW-DF2, 7 differences between them of over 0.2 eV (0.61 on average) were 25% off, and 100% had the right sign. So rev-vdW-DF2 missed our pass mark (0.2 eV and 25%, with differences under 50% off and 85% right in sign). Trends between faces are barely tested. No measured case had a halogen, a precursor or a large ligand, or was on Mo or a compound."], "members": [{"member": "Co(0001)", "note": "In DFT 1 of its 5 starts didn't stay whole, and the lowest of those became cyclo[C(CH3)(CHC(CH3)(O))OSi]*, so this minimum may be a high and short-lived one, whose energy is no guide to how strongly the face binds it.", "rev-vdW-DF2": 3.38, "r²SCAN+rVV10": 4.13, "optB88-vdW": 3.31, "RPBE": 6.2}, {"member": "CoSi(100)", "note": "In DFT 1 of its 5 starts didn't stay whole, and the lowest of those became cyclo[C(CH3)CHC(CH3)OSiO]*, so this minimum may be a high and short-lived one, whose energy is no guide to how strongly the face binds it.", "rev-vdW-DF2": 3.18, "r²SCAN+rVV10": 3.72, "optB88-vdW": 3.2, "RPBE": 5.85}, {"member": "CoSi₂(110)", "rev-vdW-DF2": 3.58, "r²SCAN+rVV10": 3.95, "optB88-vdW": 3.62, "RPBE": 5.84}, {"member": "CoSi₂(111)", "rev-vdW-DF2": 3.85, "r²SCAN+rVV10": 4.15, "optB88-vdW": 3.86, "RPBE": 5.7}, {"member": "CsCl-type RuSi(110)", "rev-vdW-DF2": 4.02, "r²SCAN+rVV10": 4.63, "optB88-vdW": 3.95, "RPBE": 6.15}, {"member": "Cu(111)", "note": "In DFT 4 of its 6 starts didn't stay whole, and the lowest of those became cyclo[C(CH3)CHC(CH3)OSiO]*, so this minimum may be a high and short-lived one, whose energy is no guide to how strongly the face binds it.", "rev-vdW-DF2": 4.76, "r²SCAN+rVV10": 5.22, "optB88-vdW": 4.6, "RPBE": 6.8}, {"member": "Ir(100)", "rev-vdW-DF2": 1.37, "r²SCAN+rVV10": 1.53, "optB88-vdW": 1.47, "RPBE": 4.03}, {"member": "Ir(111)", "rev-vdW-DF2": 2.31, "r²SCAN+rVV10": 2.5, "optB88-vdW": 2.32, "RPBE": 5.26}, {"member": "Ir(211)", "rev-vdW-DF2": 0.51, "r²SCAN+rVV10": 0.54, "optB88-vdW": 0.64, "RPBE": 3.34}, {"member": "IrSi(011)", "rev-vdW-DF2": 2.56, "r²SCAN+rVV10": 2.96, "optB88-vdW": 2.46, "RPBE": 4.99}, {"member": "MnP-type RhSi(011)", "rev-vdW-DF2": 2.94, "r²SCAN+rVV10": 3.49, "optB88-vdW": 2.8, "RPBE": 5.4}, {"member": "Mo(110)", "note": "In DFT 2 of its 5 starts didn't stay whole, and the lowest of those became acac* + Si*, so this minimum may be a high and short-lived one, whose energy is no guide to how strongly the face binds it.", "rev-vdW-DF2": 2.07, "r²SCAN+rVV10": 2.51, "optB88-vdW": 2.13, "RPBE": 5.14}, {"member": "Mo(111)", "rev-vdW-DF2": 1.11, "r²SCAN+rVV10": 1.45, "optB88-vdW": 1.16, "RPBE": 3.81}, {"member": "Mo(321)", "rev-vdW-DF2": 0.79, "r²SCAN+rVV10": 1.08, "optB88-vdW": 0.84, "RPBE": 3.47}, {"member": "Ni(111)", "rev-vdW-DF2": 3.04, "r²SCAN+rVV10": 3.54, "optB88-vdW": 3.02, "RPBE": 6.07}, {"member": "NiSi(010)", "note": "In DFT 1 of its 5 starts didn't stay whole, and the lowest of those became acac* + Si*, so this minimum may be a high and short-lived one, whose energy is no guide to how strongly the face binds it.", "rev-vdW-DF2": 2.54, "r²SCAN+rVV10": 2.93, "optB88-vdW": 2.45, "RPBE": 4.95}, {"member": "NiSi(111)", "note": "It moves an atom of the slab by 0.92 Å, so it doesn't simply lie on the face as that was cut.", "rev-vdW-DF2": 3.0, "r²SCAN+rVV10": 3.39, "optB88-vdW": 2.86, "RPBE": 5.21}, {"member": "NiSi₂(111)", "rev-vdW-DF2": 3.65, "r²SCAN+rVV10": 4.25, "optB88-vdW": 3.46, "RPBE": 5.99}, {"member": "Pt(111)", "note": "In DFT 2 of its 5 starts didn't stay whole, and the lowest of those became cyclo[C(CH3)CHC(CH3)OSiO]*, so this minimum may be a high and short-lived one, whose energy is no guide to how strongly the face binds it.", "rev-vdW-DF2": 2.31, "r²SCAN+rVV10": 2.43, "optB88-vdW": 2.28, "RPBE": 5.17}, {"member": "PtSi(011)", "rev-vdW-DF2": 3.0, "r²SCAN+rVV10": 3.45, "optB88-vdW": 2.9, "RPBE": 5.33}, {"member": "Rh(100)", "rev-vdW-DF2": 1.64, "r²SCAN+rVV10": 1.82, "optB88-vdW": 1.61, "RPBE": 4.35}, {"member": "Rh(111)", "rev-vdW-DF2": 2.34, "r²SCAN+rVV10": 2.59, "optB88-vdW": 2.34, "RPBE": 5.34}, {"member": "Rh(211)", "rev-vdW-DF2": 0.82, "r²SCAN+rVV10": 0.94, "optB88-vdW": 0.88, "RPBE": 3.64}, {"member": "Ru(0001)", "note": "In DFT 1 of its 5 starts didn't stay whole, and the lowest of those became cyclo[C(CH3)(CHC(CH3)(O))OSi]*, so this minimum may be a high and short-lived one, whose energy is no guide to how strongly the face binds it.", "rev-vdW-DF2": 2.4, "r²SCAN+rVV10": 2.76, "optB88-vdW": 2.45, "RPBE": 5.46}, {"member": "Ru(10-11)", "rev-vdW-DF2": 1.38, "r²SCAN+rVV10": 1.66, "optB88-vdW": 1.46, "RPBE": 4.38}, {"member": "Ru(10-15)", "rev-vdW-DF2": 0.8, "r²SCAN+rVV10": 1.06, "optB88-vdW": 0.89, "RPBE": 3.7}, {"member": "ScSi(010)", "rev-vdW-DF2": 2.39, "r²SCAN+rVV10": 3.1, "optB88-vdW": 2.16, "RPBE": 4.9}], "agreement": {"margin": 0.05, "all methods but RPBE": {"on_each_member's_sign": {"agree": 27, "disagree": 0}, "on_each_pair's_order": {"agree": 322, "disagree": 11, "too_close_to_tell": 18}}, "all methods": {"on_each_member's_sign": {"agree": 27, "disagree": 0}, "on_each_pair's_order": {"agree": 297, "disagree": 36, "too_close_to_tell": 18}}, "r²SCAN+rVV10 against rev-vdW-DF2": {"on_each_member's_sign": {"agree": 27, "disagree": 0}, "on_each_pair's_order": {"agree": 328, "disagree": 6, "too_close_to_tell": 17}, "mean_difference": 0.372, "mean_absolute_difference_as_percent_of_the_mean_size": 15.3, "mean_absolute_difference_in_changes_between_members_as_percent_of_their_mean_size": 16.5}, "optB88-vdW against rev-vdW-DF2": {"on_each_member's_sign": {"agree": 27, "disagree": 0}, "on_each_pair's_order": {"agree": 332, "disagree": 3, "too_close_to_tell": 16}, "mean_difference": -0.023, "mean_absolute_difference_as_percent_of_the_mean_size": 3.2, "mean_absolute_difference_in_changes_between_members_as_percent_of_their_mean_size": 8.6}, "RPBE against rev-vdW-DF2": {"on_each_member's_sign": {"agree": 27, "disagree": 0}, "on_each_pair's_order": {"agree": 301, "disagree": 29, "too_close_to_tell": 21}, "mean_difference": 2.62, "mean_absolute_difference_as_percent_of_the_mean_size": 107.6, "mean_absolute_difference_in_changes_between_members_as_percent_of_their_mean_size": 30.5}}}]}